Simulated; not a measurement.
{"formula": "Tl2SiS3", "space_group": "P-1", "property": "point defect", "of": {"defect": "Tl vacancy", "site": ["Tl", "2i", 0.3112, 0.2574, 0.6098]}, "method": {"name": "r²SCAN+rVV10 supercell at one k-point, searched from several starting structures in PBEsol, corrected for its size, and set against HSE06's band edges", "program": "VASP 6.6.1, with our DFT code for the band edges and the permittivity, and pydefect 0.10.1 for the correction", "known_error": "This sort of defect wasn't checked systematically, but donors' levels deeper than 0.1 eV were 0.4 eV from measured ones on average, and anion vacancies' 0.6 eV, and localised holes were up to 0.8 eV too deep; formation energies were 0.5 eV off for Schottky and Frenkel pairs, nearly all in halides, and a like calculation of neutral oxygen vacancies was 0.8 eV off."}, "notes": ["In such a compound of Tl, HSE06's gap may be too wide as well as too narrow, and the levels' depths err with it. The edges' error also passes into the formation energies of charged states, and of those with a shallow or localised carrier.", "The remaining notes are on the crystal's structure and ground state.", "The gap in r²SCAN+rVV10 is typically 20 to 30% too narrow, by our tests.", "With spin–orbit coupling a gap in r²SCAN+rVV10 is usually too narrow, so it needn't be nearer the real one than the gap without."], "caution": "Some of these results are doubtful; see the notes after them.", "values": {"host_band_gap_eV": 2.64, "stable_charges": [0, -1], "further_charges_may_be_stable": true, "transition_levels": [{"charges": "0/-1", "above_valence_band_eV": 0.3, "below_conduction_band_eV": 2.34}], "formation_energy_with_fermi_level_at_valence_band_top_eV": {"0": 1.18, "-1": 1.48}, "formation_energy_with_fermi_level_in_mid_gap_eV": 0.16, "growth_for_these_energies": {"favours_the_defect": "most", "chemical_potentials_from_elements_at_0_K_eV": {"Tl": -0.84}, "in_equilibrium_with": ["elemental S", "solid Tl₂Si₂S₅ from OQMD"]}, "opposite_growth": {"chemical_potentials_from_elements_at_0_K_eV": {"Tl": -0.08}, "in_equilibrium_with": ["elemental Si", "solid Tl₄SiS₄ from the Materials Project"], "adds_to_formation_energy_eV": 0.77}, "unpaired_electrons": {"0": 1, "-1": 0}}, "structure": {"cell": {"a": 6.549, "b": 6.681, "c": 8.328, "alpha": 68.2, "beta": 90.86, "gamma": 68.52}, "sites": [["Tl", "2i", 0.0592, 0.1115, 0.1713], ["Tl", "2i", 0.3112, 0.2574, 0.6098], ["Si", "2i", 0.4538, 0.4318, 0.1789], ["S", "2i", 0.1277, 0.5076, 0.2269], ["S", "2i", 0.2996, 0.7474, 0.5977], ["S", "2i", 0.479, 0.7511, 0.9962]], "relaxed_in": "r²SCAN+rVV10", "starting_structure": "a calculated one from the Materials Project"}, "ground_state": {"method": "r²SCAN+rVV10", "program": "our DFT code", "energy_above_hull_meV_per_atom": 0, "magnetic_order": "none"}, "notes_on_the_results": {"notes": ["Charges from +1 to −1 were calculated, in a supercell of 48 atoms whose images lie 10.7 Å apart. There, at one mean-value k-point, away from Γ, VASP relaxed six defect structures with PBEsol, and then, with r²SCAN+rVV10, the best at each charge that the defect held. A relaxation stops, often at its first step in the second functional, once it is predicted to gain under 4 meV more in the first or 8 meV in the second, and that gain is counted. One that runs out of steps may have up to 50 meV left. The size correction (after Kumagai and Oba) uses a static permittivity of 12 to 22 by axis. Of two sites it is on the one that is lowest at a charge of −1, by 0.03 eV in PBEsol. Its other charges were started only there, and on another site its levels may differ.", "Aligned by the mean electrostatic potential, HSE06's valence-band top lies 0.21 eV below r²SCAN+rVV10's, and its conduction-band bottom 0.18 eV above r²SCAN+rVV10's, whose gap is 2.25 eV with the supercell's settings. These values leave out spin–orbit coupling, which narrows the ground state's gap by 0.13 eV. Unless it is said below, a deep level stays put while those edges move, so its depth changes by that edge's shift.", "At the level (0/−1) the hole is localised on and around one Tl (one with 3 S neighbours). Its energy is taken from the orbital that it empties, in the distorted cell with that orbital filled, since r²SCAN would spread it out, and moves with the valence-band top from r²SCAN to HSE06. In our tests holes that spread this far over their neighbours came out 0.2 to 0.3 eV too deep in a cell of the usual size. So this acceptor may really be shallow. It isn't known whether the defect can turn positive, since no starting structure put a second hole into the first one's distortion.", "At a charge of −1, its 7 nearest S (at first 2.98 to 3.51 Å away) move by under 0.05 Å on average, and its nearest Si (at first 3.59 Å away) moves by under 0.05 Å on average. At a charge of 0 the defect has the localised hole. 28% of its orbital is on one Tl, with 50% in all on three S nearby. The Tl's 3 bonds to S, of 3.03 to 3.21 Å, shorten by between 0.24 and 0.33 Å. The Tl moves 0.46 Å relative to those neighbours.", "The following capture's numbers are only for information, and aren't settled, since the carrier is loosely trapped, and in GaN such a one's emission came out 0.8 eV too low. At a charge of 0 the defect can capture an electron from the conduction-band bottom, which frees 2.34 eV. The atoms then move, by 7.7 amu^½ Å in mass-weighted distance, and give 0.56 eV to phonons, so the emission peaks at 1.78 eV. Of that relaxation, 0.16 eV is the correction for the cell's size, mostly for the ions' polarisation beyond it. The motion and its forces are only those within the cell. By the forces that set off that motion, the phonons' mean energy is 25 meV, and so the Huang–Rhys factor is 22. That makes the band 0.28 eV wide at half its height in the cold, and 0.42 eV at 300 K. The two states' parabolas cross 1.4 eV up, which is the classical barrier to capture without light. Any error in HSE06's gap passes into these energies.", "With the Fermi level less than 1.16 eV below the conduction-band bottom its energy is below zero, so it would form until it had pushed the Fermi level back.", "The remaining notes are on the crystal's structure and ground state.", "Learned potentials relaxed some other structures of this formula and put them higher, and DFT didn't calculate them, so one may still be lower."]}, "run_times": {"this_property": ["Our DFT code, r²SCAN single point (12 atoms, 36 k-points): 9 s on 4 vCPUs (AMD EPYC).", "Our DFT code, r²SCAN single point (12 atoms, 120 k-points): 8 s on 16 vCPUs (AMD EPYC).", "Our DFT code, r²SCAN single point with band energies, 2 runs (12 atoms, 36 k-points): 6 s (bands at 53 k-points) and 10 s (bands at 102 k-points) on 16 vCPUs (AMD EPYC).", "Our DFT code, r²SCAN single point with band energies, 2 runs (12 atoms, 36 k-points): 12 s (bands at 15 k-points) and 16 s (bands at 30 k-points) on 4 vCPUs (AMD EPYC).", "Our DFT code, HSE06 single point with band energies (12 atoms, 36 k-points, bands at 4 k-points): 2.4 min on 16 vCPUs (AMD EPYC).", "Our DFT code, r²SCAN single point with band energies (12 atoms, 60 k-points, bands at 4 k-points): 11 s on 4 vCPUs (AMD EPYC).", "Our DFT code, r²SCAN DFPT Γ-point phonons, permittivity and Born charges with their ground state (12 atoms, 48 k-points, further k-points of its own for the field's response): 44 s on 16 vCPUs (AMD EPYC).", "Our DFT code, r²SCAN DFPT Γ-point phonons with their ground state (12 atoms, 210 k-points): 83 s on 16 vCPUs (AMD EPYC).", "pydefect, finite-size charge corrections, 15 runs: 2 to 4 s each on 4 vCPUs (AMD EPYC), summing to 43 s.", "Its runs, timed or not, include those on the perfect crystal, and any on an element, but not those behind its hull of competing phases."]}}